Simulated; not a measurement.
{"formula": "Hf2Rh3Sn", "space_group": "P-3m1", "property": "Mössbauer parameters", "of": {"nucleus": "119Sn"}, "method": {"name": "r²SCAN", "program": "dft", "known_error": "In our tests its isomer shifts missed 27 measured ones by 0.12 mm/s on average, and its splittings were typically a quarter off, and too large for tin(II)."}, "notes": ["The parameters are for atoms at rest. Velocities are for the γ ray of 23.87 keV. The splitting has the sign of eQVzz, for the excited level's tabulated quadrupole moment Q of −132 mb (Stone, IAEA, INDC(NDS)-0833, 2021).", "The isomer shift is against CaSnO₃ or SnO₂, from the density at the nucleus by a straight line that is fitted to the measured shifts of 27 sites. How well it ranks similar crystals hasn't been tested.", "Spin–orbit coupling is left out, which can move the gradients at and beside Hf and Sn. In our tests it moved some heavy elements' by next to nothing, and Bi's in Bi₂Se₃ by over half."], "values": {"sites": {"Sn": {"isomer_shift_mm_per_s": 1.34, "quadrupole_splitting_mm_per_s": 0.24, "Vzz_1e21_V_per_m2": -2.84, "asymmetry": 0, "Vzz_axis": "along c (towards a neighbouring Rh)"}}}, "structure": {"cell": {"a": 4.561, "c": 5.704}, "sites": [["Hf", "2d", "1/3", "2/3", 0.1803], ["Rh", "1a", 0, 0, 0], ["Rh", "2d", "1/3", "2/3", 0.711], ["Sn", "1b", 0, 0, 0.5]], "relaxed_in": "r²SCAN", "starting_structure": "a guess, made by putting other elements into another crystal's structure, and relaxing or resizing it with learned potentials"}, "ground_state": {"method": "r²SCAN", "program": "dft", "energy_above_hull_meV_per_atom": 36, "magnetic_order": "none"}, "notes_on_the_results": {"notes": ["By Löwdin's projections, Sn's valence shell holds 1.30 s and 3.03 p electrons, of which the p orbital along the axis of Vzz holds 1.00 electrons, and the two across it 1.01 each on average. These counts move charge from anions to cations, so they compare only between sites with like neighbours, and to about 0.03 electron. In our tests an imbalance of under 0.2 electron followed the gradient poorly. In a few test crystals an s electron was worth about +3.6 mm/s of shift, and a p electron −0.4."]}, "run_times": {"this_property": ["r²SCAN single point with electric field gradients (6 atoms, 3,888 k-points): 17 s on 16 vCPUs (AMD EPYC).", "r²SCAN single point with electric field gradients (6 atoms, 2,112 k-points): 32 s on 4 vCPUs (AMD EPYC).", "r²SCAN single point (6 atoms, 972 k-points): 26 s on 4 vCPUs (AMD EPYC).", "Together these used 8.4 vCPU-minutes."]}}